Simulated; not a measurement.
{"formula": "Ca2Au4ZnSn3", "space_group": "P-4m2", "property": "Mössbauer parameters", "of": {"nucleus": "197Au"}, "method": {"name": "r²SCAN", "program": "dft", "known_error": "Those of linear gold(I) were 11 to 38% too small, and those of square-planar gold(III) up to 1.9 mm/s off, most of all where the measured one is near zero."}, "notes": ["Spin–orbit coupling is left out, which can move the gradients at and beside Au and Sn. In our tests it moved some heavy elements' by next to nothing, and Bi's in Bi₂Se₃ by over half.", "The line was fitted to shifts from −1.47 to +2.45 mm/s, so one outside that range may be further off."], "caution": "Some of these results are doubtful; see the notes after them.", "values": {"sites": {"Au1": {"isomer_shift_mm_per_s": null, "quadrupole_splitting_mm_per_s": -0.64, "Vzz_1e21_V_per_m2": -5.99, "asymmetry": 0, "Vzz_axis": "along c"}, "Au2": {"isomer_shift_mm_per_s": null, "quadrupole_splitting_mm_per_s": -0.47, "Vzz_1e21_V_per_m2": -4.47, "asymmetry": 0, "Vzz_axis": "along c"}, "Au3": {"isomer_shift_mm_per_s": null, "quadrupole_splitting_mm_per_s": 1.26, "Vzz_1e21_V_per_m2": 11.8, "asymmetry": 0.18, "Vzz_axis": "at right angles to c"}}}, "structure": {"cell": {"a": 4.494, "c": 11.403}, "sites": [["Ca", "2g", 0, 0.5, 0.2481], ["Au", "1a", 0, 0, 0], ["Au", "1b", 0.5, 0.5, 0], ["Au", "2g", 0, 0.5, 0.6305], ["Zn", "1c", 0.5, 0.5, 0.5], ["Sn", "1d", 0, 0, 0.5], ["Sn", "2g", 0, 0.5, 0.8622]], "relaxed_in": "r²SCAN", "starting_structure": "a calculated one from the Alexandria database"}, "ground_state": {"method": "r²SCAN", "program": "dft", "energy_above_hull_meV_per_atom": 47, "magnetic_order": "none"}, "notes_on_the_results": {"notes": ["The parameters are for atoms at rest. Velocities are for the γ ray of 77.3 keV. The splitting has the sign of eQVzz, for the ground level's tabulated quadrupole moment Q of +547 mb (Stone, IAEA, INDC(NDS)-0833, 2021). A site's number counts its element's sites in the structure's order.", "At Au1 the isomer shift comes out as +2.21 mm/s.", "At Au2 the isomer shift comes out as +2.22 mm/s.", "At Au2, a coarser mesh of k-points changes the quadrupole splitting by 0.03 mm/s.", "At Au3 the isomer shift comes out as +3.99 mm/s.", "By Löwdin's projections in the DFT code, Au1's d orbitals hold 9.67 electrons, and dxy + dx²−y² − (dxz + dyz)/2 − dz² is +0.03, with z along the axis of Vzz; Au2's d orbitals hold 9.67 electrons, and dxy + dx²−y² − (dxz + dyz)/2 − dz² is +0.03, with z along the axis of Vzz; Au3's d orbitals hold 9.66 electrons, and dxy + dx²−y² − (dxz + dyz)/2 − dz² is −0.03, with z along the axis of Vzz. These counts move charge from anions to cations, so they compare only between sites with like neighbours, and to about 0.03 electron. A positive imbalance makes Vzz more positive, but uneven p orbitals, which aren't counted, often outweigh it.", "The isomer shift is against a source in Pt, from the density at the nucleus by a straight line that is fitted to the measured shifts of 12 sites. It misses those by nearly a fifth of their range, so the shift isn't given as a value."]}, "run_times": {"this_property": ["r²SCAN single point with electric field gradients (10 atoms, 1,620 k-points): 56 s on 4 vCPUs (AMD EPYC).", "r²SCAN single point with electric field gradients on a coarser k-mesh as a check (10 atoms, 784 k-points): 2.1 min on 4 vCPUs (Intel Xeon).", "r²SCAN single point (10 atoms, 384 k-points): 45 s on 4 vCPUs (AMD EPYC).", "Together these used 15 vCPU-minutes."]}}